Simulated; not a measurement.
{"formula": "Ti2AgC", "space_group": "R-3m", "property": "magnetic ground state among collinear orders", "method": {"name": "r²SCAN", "program": "dft", "known_error": "On metals with no moment on V to Ni or in an f shell in our tests, it told rightly whether a magnet has a net moment or is an antiferromagnet in 4 of 7, gave moments to 7 of 18 that have no magnetic order, and made weak magnets' moments several times too large. Its competing phases and elements may have used any of our builds. Put on one zero, their energies agreed within 0.13 meV per atom in nine of ten, but about one magnetic run in fifty ended in another state."}, "notes": ["The moments are spins alone, and a site's is that within a sphere whose radius is about 0.4 of its atom's shortest bond."], "caution": "Some of these results are doubtful; see the notes after them.", "structure": {"cell": {"a": 3.042, "c": 21.157}, "sites": [["Ti", "6c", 0, 0, 0.2213], ["Ag", "3a", 0, 0, 0], ["C", "3b", 0, 0, 0.5]], "relaxed_in": "r²SCAN", "starting_structure": "a calculated one from the Alexandria database"}, "values": {"magnetic_order": "ferromagnetic", "kind_of_order_is_decided_in_this_method": false, "net_moment_μB_per_formula_unit": 0.59, "magnetisation_T": 0.12, "site_moments_μB": {"Ti": 0.12, "Ag": 0.07}, "spin_polarisation_at_fermi_level_percent": -25, "list_of_orders": [{"order": "parallel spins", "energy_meV_per_magnetic_atom": 0}, {"order": "no moments", "energy_meV_per_magnetic_atom": 1.6}]}, "ground_state": {"method": "r²SCAN", "program": "dft", "energy_above_hull_meV_per_atom": 53}, "notes_on_the_results": {"notes": ["By their coarse meshes of k-points, the list's energies can be several meV off.", "The polarisation is averaged over about 0.1 eV, and is negative since it favours the minority spin.", "The magnetic order is undecided, since the lowest states are too close to rank with confidence. One of them has no moments, and the values are for another. DFT often gives a metal weak moments that the real one lacks, so this one's may not be real.", "No state is clearly lower than this one, of those found from seven collinear starts. The list's distances and energies, per Ti or Ag atom, are from rougher runs with fewer k-points, on the structure relaxed from parallel spins. With the two compared states relaxed and with the full k-points, the best other state lies 2.8 meV per Ti or Ag atom higher. One rougher run, whose opposed spins are slight within the atomic spheres, ended 0.1 meV per Ti or Ag atom above parallel spins, and isn't counted among the other states."]}}